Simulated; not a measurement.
{"formula": "Y5Nb2O12", "space_group": "C2/m", "property": "vacancy", "of": {"defect": "Nb vacancy", "charge": 0}, "method": {"name": "r²SCAN supercell, relaxed in a fixed cell", "program": "dft", "known_error": "In 25 pure metals the vacancy's energy was 0.3 eV from the measured one on average and up to 1.1 eV off, and five vacancies other than O's in compounds with a gap were 0.2 to 1.1 eV too low; no alloy or metallic compound was checked, and of magnetic compounds only two oxides, whose O vacancies were 0.3 and 0.9 eV too high."}, "notes": ["Only the neutral defect was calculated, though in a crystal with a gap a charged one may cost less.", "The remaining notes are on the crystal's structure and ground state.", "r²SCAN can choose the wrong magnetic order, or give one to a crystal that really has none."], "caution": "The crystal's structure or ground state is in some doubt; see the notes after the results.", "values": {"formation_energy_with_its_atom_put_in_its_element_eV": null, "element_as": null, "change_of_net_moment_muB": null}, "structure": {"cell": {"a": 12.322, "b": 5.88, "c": 7.391, "beta": 107.58}, "sites": [["Y", "2a", 0, 0, 0], ["Y", "4i", 0.3021, 0, 0.1372], ["Y", "4i", 0.3095, 0, 0.6753], ["Nb", "4h", 0, 0.2369, 0.5], ["O", "4i", 0.0007, 0, 0.3043], ["O", "4i", 0.4993, 0, 0.6903], ["O", "8j", 0.1541, 0.2509, 0.074], ["O", "8j", 0.1652, 0.2652, 0.5846]], "relaxed_in": "r²SCAN", "starting_structure": "a calculated one from the Alexandria database"}, "ground_state": {"method": "r²SCAN", "program": "dft", "energy_above_hull_meV_per_atom": 17, "magnetic_order": "antiferromagnetic"}, "notes_on_the_results": {"notes": ["Its energy isn't settled. The crystal itself has a lower form, into which the defect lets it relax. With the atom put back, the supercell of 114 atoms relaxes to 5 meV per atom under the crystal, or 0.60 eV in all. There O has moved furthest, by 0.12 Å, and to within 0.1 Å the space group is P-1. In a supercell of 114 atoms that repeats every 11.3 Å, the calculation gave 4.68 eV for the vacancy, against bcc Nb (space group Im-3m). That is after 0.06 eV was taken off, by an estimate, for electrons or holes that crowd the bands. The vacancy is set against the supercell relaxed without it, which lies 0.60 eV under the undistorted crystal. The cell's net moment changed by 1.00 μB. A lone vacancy's energy in this crystal may be very different, so nothing here counts as a value. A learned potential (PET-OMat) finds the crystal itself ready to distort, as DFT does, so DFT started from the undistorted crystal. There was no general search for other minima, and one may be lower. Six further starting structures for DFT had a new bond or two between the vacancy's anions. One of those gave the lowest form, though those anions moved apart again. Its lead over the other forms may include the crystal's own gain.", "The remaining notes are on the crystal's structure and ground state.", "Where a spin is spread over several atoms, as here, the gap in r²SCAN was typically about half of HSE06's in our tests."]}, "run_times": {"this_property": ["The learned potential PET-OMat, relaxations of a supercell with a vacancy (113 atoms, 1 defect position): 1.7 min on 16 vCPUs (AMD EPYC).", "r²SCAN relaxation in a fixed cell, 10 runs (8 k-points, spin-polarised): from 5.3 min (113 atoms, 9 steps) to 15 min (113 atoms, 35 steps) on 16 vCPUs, summing to 90 min.", "r²SCAN single point (113 atoms, 8 k-points, spin-polarised): 5 s on one H100 GPU.", "r²SCAN single point, 5 runs: from 62 s (38 atoms, 108 k-points, spin-polarised) to 6.1 min (113 atoms, 36 k-points, spin-polarised) on 16 vCPUs, summing to 18 min.", "r²SCAN single point (38 atoms, 24 k-points, spin-polarised): 56 s on 4 vCPUs (Intel Xeon 6975P-C).", "Together these used 29 vCPU-hours and 5 s of an H100.", "Its runs, timed or not, include those on the perfect crystal, but not any shared ones behind its element's energy."]}}